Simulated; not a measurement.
{"material": "TaRu on ZnO(10-10)", "family": "contacts to zinc oxide and gallium oxide", "design": {"semiconductor": "ZnO", "face": "(10-10)", "contact": "TaRu"}, "name": "TaRu on ZnO(10-10)", "semiconductor": "ZnO", "semiconductor_face": "(10-10)", "contact": "TaRu", "contact_structure": "relaxed from COD 1523017", "contact_space_group": "P4/mmm", "spin": "none, so any magnetic order is left out", "terminating_element": null, "segregated_element": null, "method": "Periodic cells of alternating semiconductor and contact, each with two interfaces and its own orientation of the contact, which takes the strain. The learned potential PET-MAD chose each cell's endings and arrangement. Our DFT code then relaxed all but the semiconductor's middle in r²SCAN (PAW, 480 eV). A barrier joins r²SCAN's Fermi level to the bulk's HSE06 band edges through the electrostatic potential in that middle, with spin–orbit coupling in the valence edge. It and the interface energy are means of the cell's two interfaces. The interface energy is against the bulk semiconductor and the strained contact, whose strain energy is the learned potential's, at the chemical potentials given, which are in the middle of any range that is left free, and against the pure element for any added atoms. That with no reservoir has each cell at the potentials that favour it least, of those that the two crystals allow. A relaxation has settled once its forces are under 0.12 eV/Å and the next step promises under 0.03 eV, or once they are under 0.35 eV/Å and two steps have gained under 0.03 eV.", "check_against_measurements": {"summary": "This method failed its comparison with measurements on such contacts. Against published electron barriers of 28 contacts on ZnO and β-Ga₂O₃, it was 0.57 eV off (root mean square), and 0.28 eV too low on average. The difference between two contacts was 0.75 eV off, which is worse than the 0.25 eV of predicting none, as it makes barriers vary with the metal far more than measured ones do. Compounds and interface energies are unchecked. That comparison came before the search was made to favour stoichiometric faces, and a rerun of most of its cases was still worse than predicting none. The calculated gaps of ZnO and β-Ga₂O₃ are only 2.50 and 4.19 eV, against a measured 3.35 (as quoted in Allen's thesis, University of Canterbury, 2008) and 4.88 (as quoted by Mock et al., Physical Review B 96, 245205, 2017), so hole barriers are probably too low. So these values are this method's, and aren't known to be a real contact's.", "properties": {}}, "notes": ["every interface is clean and at 0 K; the search lets the outer 3 to 4 Å of each crystal mix, which for a reactive metal can take up most or all of the contact, as that may be only 11 Å thick", "the search is short and can miss the lowest arrangement, and the barriers have no image lowering or band bending", "the k-mesh is shifted to leave out the zone's centre, so states at a band's very edge aren't sampled; a negative barrier means that the Fermi level lies in the band, and its size is rough", "VASP supplied the band edges' small steps from the k-mesh to the true extrema, and the spin–orbit shift", "in choosing the cells, any more or less O than a stoichiometric face has was priced at whichever end of the semiconductor's range of chemical potentials favours it least"], "caution": "Some of these results are doubtful; see the notes after them.", "electron_barrier_eV": -0.31, "hole_barrier_eV": 2.81, "hse06_band_gap_eV": 2.5, "interface_energy_J_per_m2": -0.05, "interface_energy_with_no_reservoir_J_per_m2": 0.57, "values_are": "means over the cells", "cells_without_a_result": 0, "barrier_standard_error_eV": 0.33, "barrier_standard_error_is": "from the difference between a cell's two interfaces", "chemical_potentials_against_the_elements_eV": {"Zn": -1.64, "O": -1.64, "Ta": -0.35, "Ru": -0.35}, "cells": [{"contact_face": "(110)", "contact_strains_percent": [-1.6, -5.7], "area_angstrom2": 67.7, "formula": "O66Ru30Ta31Zn64", "electron_barrier_eV": -0.35, "hole_barrier_eV": 2.85, "interface_energy_J_per_m2": 0.09, "rough_electron_barriers_at_the_semiconductors_upper_and_lower_faces_from_the_field_in_its_middle_eV": [-0.98, 0.27], "k_mesh": [6, 2, 1], "largest_force_eV_per_angstrom": 0.092, "relaxation_settled": true, "thickest_mixed_layer_angstrom": 0.4, "contact_atoms": 61, "contact_atoms_over_3.6_angstrom_from_the_semiconductors": 40, "structure_from_the_learned_potential": {"lattice_angstrom": [[0.0, 5.226, 0.0], [-12.955, 0.0, 0.0], [-2.735, 1.779, 37.261]], "species": ["Ru", "Ru", "Ru", "Ru", "Ru", "Ta", "Ta", "Ta", "Ta", "Ta", "Ru", "Ru", "Ru", "Ru", "Ru", "Ta", "Ta", "Ta", "Ta", "Ta", "O", "Zn", "O", "O", "Zn", "Zn", "O", "Zn", "O", "Zn", "Zn", "O", "Zn", "O", "O", "Zn", "O", "O", "Zn", "O", "Zn", "O", "O", "Zn", "Zn", "O", "Zn", "Zn", "O", "Zn", "O", "Zn", "O", "O", "O", "O", "O", "Zn", "Zn", "Zn", "Zn", "Zn", "O", "Zn", "O", "Zn", "O", "Zn", "O", "Zn", "O", "Zn", "O", "Zn", "O", "Zn", "O", "Zn", "O", "Zn", "O", "Zn", "O", "Zn", "O", "Zn", "O", "Zn", "O", "Zn", "O", "Zn", "O", "Zn", "O", "Zn", "O", "Zn", "O", "Zn", "O", "Zn", "O", "Zn", "O", "Zn", "O", "Zn", "O", "Zn", "O", "Zn", "O", "Zn", "O", "Zn", "O", "Zn", "O", "Zn", "O", "Zn", "O", "Zn", "O", "Zn", "Zn", "Zn", "O", "O", "Zn", "O", "O", "Zn", "Zn", "O", "O", "O", "Zn", "O", "Zn", "O", "O", "Zn", "Zn", "Zn", "O", "Zn", "O", "Ta", "O", "Ta", "Ta", "Ta", "Ta", "Ta", "Ru", "Ru", "Ru", "Ru", "Ru", "Ru", "Ta", "Ta", "Ta", "Ru", "Ta", "Ru", "Ru", "Ta", "Ru", "Ru", "Ru", "Ru", "Ru", "Ru", "Ta", "Ta", "Ta", "Ta", "Ta", "Ru", "Ru", "Ru", "Ru", "Ru", "Ta", "Ta", "Ta", "Ta", "Ta"], "cartesian_positions_angstrom": [[-11.774, 3.82, -16.747], [-6.678, 2.71, -16.692], [-9.024, 0.766, -16.679], [-1.331, 2.052, -16.724], [-3.781, 0.161, -16.65], [-9.153, 3.397, -16.546], [-4.03, 2.792, -16.508], [-11.615, 1.223, -16.57], [-1.351, 4.657, -16.563], [-6.391, 0.101, -16.536], [-0.013, 0.334, -14.657], [-10.373, 2.333, -14.557], [-7.984, 4.183, -14.494], [-5.036, 1.734, -14.463], [-2.614, 3.648, -14.518], [-0.012, 2.943, -14.119], [-7.666, 1.436, -13.947], [-5.297, 4.425, -13.887], [-2.602, 0.914, -13.821], [-10.439, 5.04, -13.784], [0.013, 2.798, -12.278], [-8.361, 3.289, -12.135], [-5.359, 4.7, -12.091], [-7.742, 1.282, -12.082], [-4.871, 2.436, -12.044], [-11.0, 2.416, -12.03], [-10.732, 0.25, -12.008], [-1.97, 2.971, -12.042], [-2.317, 0.882, -11.979], [-8.068, 0.222, -10.379], [-1.698, 5.262, -10.254], [-4.839, 2.983, -10.22], [-4.9, 5.012, -10.195], [-11.223, 3.122, -10.227], [-8.108, 3.445, -10.248], [-11.274, 5.096, -10.155], [-1.729, 3.284, -10.169], [-0.001, 0.588, -9.455], [-0.006, 2.593, -9.443], [-6.463, 0.613, -9.34], [-6.543, 2.591, -9.334], [-9.664, 0.658, -9.32], [-3.332, 0.513, -9.292], [-9.623, 2.628, -9.234], [-3.255, 2.482, -9.205], [-12.952, 3.218, -7.554], [-0.004, 5.204, -7.516], [-6.49, 5.213, -7.459], [-6.485, 3.23, -7.484], [-9.697, 5.242, -7.438], [-9.704, 3.265, -7.412], [-3.252, 5.165, -7.396], [-3.244, 3.193, -7.405], [-11.355, 0.628, -6.572], [-1.603, 0.609, -6.564], [-8.085, 0.642, -6.524], [-4.876, 0.607, -6.525], [-11.358, 2.614, -6.545], [-1.579, 2.594, -6.532], [-8.083, 2.617, -6.495], [-4.887, 2.582, -6.508], [-4.861, -0.004, -4.645], [-4.861, 3.245, -4.666], [-1.616, 0.004, -4.665], [-1.614, 3.246, -4.683], [-11.338, 0.009, -4.676], [-11.339, 3.25, -4.686], [-8.096, 0.009, -4.649], [-8.095, 3.259, -4.654], [-6.478, 2.62, -3.74], [-6.478, 0.64, -3.74], [-3.239, 2.62, -3.74], [-3.239, 0.64, -3.74], [0.0, 2.62, -3.74], [0.0, 0.64, -3.74], [-9.716, 2.62, -3.74], [-9.716, 0.64, -3.74], [-3.239, 0.008, -1.87], [-3.239, 3.253, -1.87], [0.0, 0.008, -1.87], [0.0, 3.253, -1.87], [-9.716, 0.008, -1.87], [-9.716, 3.253, -1.87], [-6.478, 0.008, -1.87], [-6.478, 3.253, -1.87], [-4.858, 2.62, -0.935], [-4.858, 0.64, -0.935], [-1.619, 2.62, -0.935], [-1.619, 0.64, -0.935], [-11.336, 2.62, -0.935], [-11.336, 0.64, -0.935], [-8.097, 2.62, -0.935], [-8.097, 0.64, -0.935], [-1.619, 0.008, 0.935], [-1.619, 3.253, 0.935], [-11.336, 0.008, 0.935], [-11.336, 3.253, 0.935], [-8.097, 0.008, 0.935], [-8.097, 3.253, 0.935], [-4.858, 0.008, 0.935], [-4.858, 3.253, 0.935], [-3.239, 2.62, 1.87], [-3.239, 0.64, 1.87], [0.0, 2.62, 1.87], [0.0, 0.64, 1.87], [-9.716, 2.62, 1.87], [-9.716, 0.64, 1.87], [-6.478, 2.62, 1.87], [-6.478, 0.64, 1.87], [0.0, 0.008, 3.74], [0.0, 3.253, 3.74], [-9.716, 0.008, 3.74], [-9.716, 3.253, 3.74], [-6.478, 0.008, 3.74], [-6.478, 3.253, 3.74], [-3.239, 0.008, 3.74], [-3.239, 3.253, 3.74], [-1.648, 2.596, 4.581], [-1.62, 0.632, 4.668], [-11.326, 2.582, 4.617], [-11.333, 0.604, 4.744], [-8.086, 2.605, 4.612], [-8.094, 0.634, 4.677], [-4.851, 2.645, 4.693], [-4.849, 0.658, 4.687], [-1.734, 5.163, 6.474], [-7.962, 5.214, 6.509], [-4.813, 5.269, 6.529], [-1.821, 3.211, 6.482], [-8.094, 3.241, 6.502], [-11.31, 5.153, 6.603], [-4.792, 3.298, 6.607], [-11.346, 3.146, 6.624], [-0.172, 2.475, 7.056], [-9.624, 2.43, 7.313], [-0.082, 0.55, 7.373], [-6.401, 0.814, 7.411], [-9.606, 0.454, 7.473], [-6.462, 2.781, 7.471], [-3.229, 0.621, 7.586], [-3.29, 2.61, 7.678], [-0.636, 2.872, 9.059], [-6.601, 3.813, 9.126], [-0.54, 0.353, 9.264], [-6.062, 0.63, 9.311], [-9.234, 0.159, 9.356], [-9.85, 2.371, 9.376], [-3.043, 0.123, 9.462], [-11.519, 4.845, 9.48], [-11.698, 2.958, 9.574], [-3.324, 2.771, 9.9], [-1.523, 3.075, 10.95], [-6.722, 3.825, 10.985], [-9.356, 2.165, 11.418], [-4.249, 1.5, 11.429], [-11.716, 5.088, 11.527], [-4.007, 4.124, 11.576], [-1.458, 0.474, 11.644], [-6.831, 1.417, 11.634], [-9.116, 4.751, 11.787], [-12.03, 2.375, 11.867], [-2.817, 2.155, 13.735], [-2.785, 4.729, 13.701], [-5.553, 2.994, 13.707], [-7.796, 0.305, 13.777], [-0.372, 3.919, 13.861], [-10.657, 3.683, 13.851], [-5.188, 0.346, 13.834], [-8.129, 2.934, 13.86], [-0.181, 1.272, 13.872], [-10.415, 1.069, 13.908], [-1.653, 0.314, 16.08], [-11.719, 2.619, 16.124], [-6.49, 1.842, 16.092], [-4.061, 3.792, 16.059], [-9.395, 4.499, 16.116], [-1.397, 2.916, 16.078], [-11.931, 5.244, 16.106], [-6.748, 4.443, 16.095], [-4.071, 1.213, 16.034], [-9.099, 1.862, 16.104], [-0.343, 3.931, 18.332], [-10.418, 1.064, 18.366], [-5.198, 5.602, 18.345], [-2.772, 2.109, 18.332], [-8.122, 3.004, 18.356], [-0.083, 1.328, 18.36], [-10.644, 3.678, 18.383], [-5.532, 3.008, 18.374], [-2.798, 4.701, 18.362], [-7.842, 0.386, 18.386]]}, "structure_relaxed_in_r2scan": {"lattice_angstrom": [[0.0, 5.226, 0.0], [-12.955, 0.0, 0.0], [-2.814, 1.786, 37.235]], "species": ["Ru", "Ru", "Ru", "Ru", "Ru", "Ta", "Ta", "Ta", "Ta", "Ta", "Ru", "Ru", "Ru", "Ru", "Ru", "Ta", "Ta", "Ta", "Ta", "Ta", "O", "Zn", "O", "O", "Zn", "Zn", "O", "Zn", "O", "Zn", "Zn", "O", "Zn", "O", "O", "Zn", "O", "O", "Zn", "O", "Zn", "O", "O", "Zn", "Zn", "O", "Zn", "Zn", "O", "Zn", "O", "Zn", "O", "O", "O", "O", "O", "Zn", "Zn", "Zn", "Zn", "Zn", "O", "Zn", "O", "Zn", "O", "Zn", "O", "Zn", "O", "Zn", "O", "Zn", "O", "Zn", "O", "Zn", "O", "Zn", "O", "Zn", "O", "Zn", "O", "Zn", "O", "Zn", "O", "Zn", "O", "Zn", "O", "Zn", "O", "Zn", "O", "Zn", "O", "Zn", "O", "Zn", "O", "Zn", "O", "Zn", "O", "Zn", "O", "Zn", "O", "Zn", "O", "Zn", "O", "Zn", "O", "Zn", "O", "Zn", "O", "Zn", "O", "Zn", "O", "Zn", "Zn", "Zn", "O", "O", "Zn", "O", "O", "Zn", "Zn", "O", "O", "O", "Zn", "O", "Zn", "O", "O", "Zn", "Zn", "Zn", "O", "Zn", "O", "Ta", "O", "Ta", "Ta", "Ta", "Ta", "Ta", "Ru", "Ru", "Ru", "Ru", "Ru", "Ru", "Ta", "Ta", "Ta", "Ru", "Ta", "Ru", "Ru", "Ta", "Ru", "Ru", "Ru", "Ru", "Ru", "Ru", "Ta", "Ta", "Ta", "Ta", "Ta", "Ru", "Ru", "Ru", "Ru", "Ru", "Ta", "Ta", "Ta", "Ta", "Ta"], "cartesian_positions_angstrom": [[-11.628, 3.991, -16.64], [-6.626, 2.58, -16.768], [-9.04, 0.63, -16.608], [-1.235, 2.181, -16.641], [-3.743, 0.247, -16.595], [-9.036, 3.284, -16.522], [-3.942, 2.893, -16.549], [-11.612, 1.379, -16.501], [-1.292, 4.789, -16.536], [-6.323, -0.019, -16.532], [0.053, 0.397, -14.573], [-10.239, 2.348, -14.521], [-7.703, 4.006, -14.534], [-5.082, 1.925, -14.502], [-2.566, 3.777, -14.506], [0.064, 3.046, -14.104], [-7.653, 1.265, -13.907], [-5.083, 4.661, -13.813], [-2.54, 1.085, -13.872], [-10.364, 5.022, -13.814], [0.056, 2.759, -12.282], [-8.348, 3.262, -12.198], [-5.199, 4.9, -12.015], [-7.744, 1.216, -12.04], [-4.918, 2.482, -12.079], [-10.927, 2.502, -12.05], [-10.778, 0.261, -12.064], [-1.964, 3.11, -12.088], [-2.217, 0.979, -12.03], [-8.055, 0.206, -10.355], [-1.683, 5.359, -10.316], [-4.857, 3.018, -10.23], [-4.873, 5.058, -10.128], [-11.213, 3.18, -10.224], [-8.099, 3.447, -10.279], [-11.274, 5.157, -10.205], [-1.722, 3.376, -10.197], [0.009, 0.647, -9.456], [-0.005, 2.652, -9.487], [-6.464, 0.63, -9.292], [-6.546, 2.607, -9.341], [-9.664, 0.687, -9.32], [-3.29, 0.58, -9.277], [-9.616, 2.66, -9.254], [-3.243, 2.553, -9.244], [-12.953, 3.249, -7.565], [-0.001, 5.236, -7.547], [-6.49, 5.223, -7.435], [-6.487, 3.244, -7.474], [-9.699, 5.259, -7.456], [-9.699, 3.283, -7.414], [-3.234, 5.2, -7.406], [-3.242, 3.228, -7.413], [-11.355, 0.646, -6.574], [-1.588, 0.635, -6.557], [-8.094, 0.653, -6.512], [-4.864, 0.623, -6.516], [-11.362, 2.633, -6.565], [-1.576, 2.62, -6.549], [-8.086, 2.626, -6.5], [-4.878, 2.598, -6.522], [-4.86, -0.002, -4.65], [-4.861, 3.248, -4.664], [-1.614, 0.009, -4.675], [-1.614, 3.252, -4.682], [-11.339, 0.014, -4.69], [-11.34, 3.254, -4.689], [-8.098, 0.008, -4.651], [-8.095, 3.26, -4.649], [-6.478, 2.62, -3.74], [-6.478, 0.64, -3.74], [-3.239, 2.62, -3.74], [-3.239, 0.64, -3.74], [0.0, 2.62, -3.74], [0.0, 0.64, -3.74], [-9.716, 2.62, -3.74], [-9.716, 0.64, -3.74], [-3.239, 0.008, -1.87], [-3.239, 3.253, -1.87], [0.0, 0.008, -1.87], [0.0, 3.253, -1.87], [-9.716, 0.008, -1.87], [-9.716, 3.253, -1.87], [-6.478, 0.008, -1.87], [-6.478, 3.253, -1.87], [-4.858, 2.62, -0.935], [-4.858, 0.64, -0.935], [-1.619, 2.62, -0.935], [-1.619, 0.64, -0.935], [-11.336, 2.62, -0.935], [-11.336, 0.64, -0.935], [-8.097, 2.62, -0.935], [-8.097, 0.64, -0.935], [-1.619, 0.008, 0.935], [-1.619, 3.253, 0.935], [-11.336, 0.008, 0.935], [-11.336, 3.253, 0.935], [-8.097, 0.008, 0.935], [-8.097, 3.253, 0.935], [-4.858, 0.008, 0.935], [-4.858, 3.253, 0.935], [-3.239, 2.62, 1.87], [-3.239, 0.64, 1.87], [0.0, 2.62, 1.87], [0.0, 0.64, 1.87], [-9.716, 2.62, 1.87], [-9.716, 0.64, 1.87], [-6.478, 2.62, 1.87], [-6.478, 0.64, 1.87], [0.0, 0.008, 3.74], [0.0, 3.253, 3.74], [-9.716, 0.008, 3.74], [-9.716, 3.253, 3.74], [-6.478, 0.008, 3.74], [-6.478, 3.253, 3.74], [-3.239, 0.008, 3.74], [-3.239, 3.253, 3.74], [-1.65, 2.599, 4.585], [-1.62, 0.637, 4.659], [-11.325, 2.587, 4.648], [-11.331, 0.605, 4.756], [-8.083, 2.598, 4.616], [-8.092, 0.628, 4.675], [-4.852, 2.647, 4.704], [-4.849, 0.661, 4.694], [-1.731, 5.177, 6.467], [-7.94, 5.19, 6.503], [-4.825, 5.286, 6.553], [-1.838, 3.227, 6.479], [-8.082, 3.218, 6.504], [-11.307, 5.132, 6.616], [-4.811, 3.312, 6.611], [-11.346, 3.122, 6.704], [-0.206, 2.471, 7.053], [-9.587, 2.353, 7.303], [-0.083, 0.557, 7.392], [-6.41, 0.806, 7.465], [-9.583, 0.382, 7.487], [-6.461, 2.77, 7.506], [-3.217, 0.635, 7.587], [-3.312, 2.611, 7.655], [-0.617, 2.916, 9.076], [-6.576, 3.776, 9.181], [-0.63, 0.38, 9.258], [-6.055, 0.633, 9.376], [-9.149, 0.006, 9.355], [-9.835, 2.35, 9.33], [-3.147, 0.216, 9.491], [-11.567, 4.9, 9.512], [-11.653, 3.012, 9.508], [-3.326, 2.779, 9.926], [-1.539, 3.117, 10.948], [-6.752, 3.8, 11.032], [-9.308, 2.021, 11.351], [-4.321, 1.544, 11.456], [-11.806, 5.183, 11.55], [-3.949, 4.158, 11.583], [-1.416, 0.564, 11.661], [-6.875, 1.363, 11.688], [-9.226, 4.625, 11.778], [-11.965, 2.513, 11.816], [-2.811, 2.282, 13.741], [-2.764, 4.846, 13.718], [-5.547, 3.037, 13.734], [-7.866, 0.176, 13.814], [-0.204, 4.175, 13.878], [-10.575, 3.453, 13.883], [-5.181, 0.361, 13.818], [-8.14, 2.812, 13.835], [-0.3, 1.571, 13.871], [-10.638, 0.85, 13.882], [-1.528, 0.605, 16.116], [-11.916, 2.464, 16.115], [-6.534, 1.837, 16.066], [-4.03, 3.936, 16.077], [-9.456, 4.326, 16.096], [-1.53, 3.214, 16.1], [-11.906, 5.097, 16.127], [-6.719, 4.46, 16.115], [-4.085, 1.327, 16.055], [-9.155, 1.684, 16.135], [-0.218, 4.133, 18.375], [-10.652, 0.793, 18.35], [-5.197, 5.69, 18.371], [-2.773, 2.298, 18.377], [-8.095, 2.947, 18.338], [-0.225, 1.532, 18.411], [-10.6, 3.386, 18.385], [-5.508, 3.088, 18.354], [-2.79, 4.879, 18.405], [-7.91, 0.324, 18.339]]}}, {"contact_face": "(100)", "contact_strains_percent": [6.3, 2.9], "area_angstrom2": 67.7, "formula": "O73Ru24Ta25Zn69", "electron_barrier_eV": -0.26, "hole_barrier_eV": 2.76, "interface_energy_J_per_m2": -0.2, "rough_electron_barriers_at_the_semiconductors_upper_and_lower_faces_from_the_field_in_its_middle_eV": [-0.5, -0.03], "k_mesh": [4, 4, 1], "largest_force_eV_per_angstrom": 0.078, "relaxation_settled": true, "thickest_mixed_layer_angstrom": 0.1, "contact_atoms": 49, "contact_atoms_over_3.6_angstrom_from_the_semiconductors": 27, "structure_from_the_learned_potential": {"lattice_angstrom": [[6.478, 0.0, 0.0], [0.0, 10.451, 0.0], [-0.293, 4.063, 37.129]], "species": ["Ta", "Ta", "Ta", "Ta", "Ta", "Ta", "Ru", "Ru", "Ru", "Ru", "Ru", "Ru", "Ta", "Ta", "Zn", "Zn", "Ta", "Zn", "O", "O", "O", "O", "O", "O", "O", "O", "Zn", "O", "Zn", "Zn", "Zn", "Zn", "Zn", "O", "O", "Zn", "O", "O", "Zn", "O", "O", "O", "O", "Zn", "Zn", "Zn", "Zn", "O", "O", "Zn", "O", "Zn", "O", "Zn", "Zn", "Zn", "O", "Zn", "O", "Zn", "O", "Zn", "O", "Zn", "O", "Zn", "O", "Zn", "O", "Zn", "O", "Zn", "O", "Zn", "O", "Zn", "O", "Zn", "O", "Zn", "O", "Zn", "O", "Zn", "O", "Zn", "O", "Zn", "O", "Zn", "O", "Zn", "O", "Zn", "O", "Zn", "O", "Zn", "O", "Zn", "O", "Zn", "O", "Zn", "O", "Zn", "O", "Zn", "O", "Zn", "O", "Zn", "O", "Zn", "O", "Zn", "O", "Zn", "O", "Zn", "Zn", "O", "O", "Zn", "Zn", "O", "O", "Zn", "Zn", "Zn", "Zn", "O", "O", "O", "O", "O", "O", "O", "O", "Zn", "Zn", "Zn", "Zn", "Zn", "Zn", "Zn", "Zn", "O", "O", "O", "O", "O", "O", "O", "O", "Ta", "Ta", "Zn", "Zn", "Ta", "Ta", "Ru", "Ru", "Ru", "Ru", "Ru", "Ru", "Ta", "Ta", "Ta", "Ta", "Ta", "Ta", "Ru", "Ru", "Ru", "Ru", "Ru", "Ru", "Ta", "Ta", "Ta", "Ta", "Ta", "Ta", "Ru", "Ru", "Ru", "Ru", "Ru", "Ru"], "cartesian_positions_angstrom": [[1.919, 7.355, -15.566], [5.14, 4.188, -15.448], [1.903, 4.191, -15.439], [5.17, 7.4, -15.477], [5.077, 0.477, -15.488], [1.88, 0.471, -15.467], [3.462, 8.933, -14.282], [0.242, 2.554, -14.265], [3.486, 2.569, -14.26], [3.556, 5.86, -14.131], [0.385, 5.778, -14.085], [0.376, 8.841, -14.108], [0.104, 0.534, -12.896], [3.327, 0.59, -12.788], [5.068, 3.329, -12.414], [1.82, 3.362, -12.405], [1.971, 7.492, -12.288], [5.197, 7.92, -12.257], [3.281, 9.074, -12.218], [3.705, 6.44, -12.004], [0.895, 5.959, -11.905], [5.0, 0.63, -11.77], [1.659, 0.683, -11.755], [4.883, 3.38, -10.451], [1.655, 3.277, -10.42], [1.631, 8.259, -10.386], [4.639, 5.352, -10.358], [4.973, 8.344, -10.249], [1.432, 5.191, -10.128], [1.657, 10.235, -9.965], [4.914, 10.252, -9.931], [0.005, 2.62, -9.483], [3.28, 2.619, -9.478], [6.258, 5.782, -9.293], [3.073, 5.82, -9.28], [3.329, 7.759, -9.316], [3.277, 0.606, -9.281], [0.06, 0.618, -9.25], [0.04, 7.708, -9.254], [3.25, 3.191, -7.578], [0.005, 3.187, -7.577], [3.245, 8.461, -7.501], [0.028, 8.459, -7.465], [3.201, 5.162, -7.417], [6.407, 5.155, -7.414], [3.253, 10.445, -7.367], [0.023, 10.442, -7.352], [1.567, 5.82, -6.543], [4.807, 5.842, -6.521], [1.626, 2.616, -6.578], [4.873, 0.629, -6.51], [4.863, 2.609, -6.572], [1.642, 0.636, -6.503], [4.866, 7.818, -6.526], [1.642, 7.796, -6.519], [4.858, -0.002, -4.627], [4.858, 8.471, -4.687], [4.856, 5.216, -4.636], [4.86, 3.238, -4.711], [1.62, -0.004, -4.627], [1.623, 8.467, -4.686], [1.617, 5.216, -4.644], [1.621, 3.238, -4.712], [3.239, 7.846, -3.74], [3.239, 5.866, -3.74], [3.239, 2.62, -3.74], [3.239, 0.64, -3.74], [6.478, 7.846, -3.74], [6.478, 5.866, -3.74], [6.478, 2.62, -3.74], [6.478, 0.64, -3.74], [6.478, 0.008, -1.87], [6.478, 8.479, -1.87], [6.478, 5.233, -1.87], [6.478, 3.253, -1.87], [3.239, 0.008, -1.87], [3.239, 8.479, -1.87], [3.239, 5.233, -1.87], [3.239, 3.253, -1.87], [4.858, 7.846, -0.935], [4.858, 5.866, -0.935], [4.858, 2.62, -0.935], [4.858, 0.64, -0.935], [1.619, 7.846, -0.935], [1.619, 5.866, -0.935], [1.619, 2.62, -0.935], [1.619, 0.64, -0.935], [1.619, 0.008, 0.935], [1.619, 8.479, 0.935], [1.619, 5.233, 0.935], [1.619, 3.253, 0.935], [4.858, 0.008, 0.935], [4.858, 8.479, 0.935], [4.858, 5.233, 0.935], [4.858, 3.253, 0.935], [6.478, 7.846, 1.87], [6.478, 5.866, 1.87], [6.478, 2.62, 1.87], [6.478, 0.64, 1.87], [3.239, 7.846, 1.87], [3.239, 5.866, 1.87], [3.239, 2.62, 1.87], [3.239, 0.64, 1.87], [3.239, 0.008, 3.74], [3.239, 8.479, 3.74], [3.239, 5.233, 3.74], [3.239, 3.253, 3.74], [6.478, 0.008, 3.74], [6.478, 8.479, 3.74], [6.478, 5.233, 3.74], [6.478, 3.253, 3.74], [1.619, 7.831, 4.608], [1.619, 5.852, 4.708], [1.619, 2.6, 4.629], [1.619, 0.624, 4.719], [4.858, 7.831, 4.608], [4.858, 5.852, 4.708], [4.858, 2.6, 4.629], [4.858, 0.624, 4.719], [1.62, 5.189, 6.534], [4.859, 5.189, 6.534], [4.858, 8.465, 6.49], [1.62, 8.465, 6.49], [4.858, 10.447, 6.578], [1.619, 10.447, 6.578], [1.621, 3.22, 6.534], [4.86, 3.22, 6.534], [3.239, 7.818, 7.316], [6.478, 7.818, 7.316], [3.24, 2.534, 7.387], [0.002, 2.534, 7.387], [3.24, 5.835, 7.532], [0.001, 5.835, 7.532], [6.477, 0.575, 7.583], [3.238, 0.574, 7.583], [6.476, 8.421, 9.219], [3.237, 8.421, 9.219], [3.243, 3.208, 9.28], [0.004, 3.208, 9.28], [3.242, 5.137, 9.326], [0.003, 5.137, 9.326], [6.478, 10.429, 9.492], [3.239, 10.429, 9.492], [1.617, 7.696, 9.925], [4.856, 7.696, 9.925], [1.624, 2.527, 10.108], [4.863, 2.527, 10.108], [4.859, 0.624, 10.439], [1.62, 0.624, 10.439], [4.861, 5.72, 10.462], [1.622, 5.72, 10.462], [1.612, 8.427, 11.746], [4.851, 8.428, 11.746], [4.869, 3.127, 12.039], [1.628, 3.127, 12.039], [1.619, 4.98, 12.325], [4.861, 4.98, 12.326], [4.859, 0.937, 12.528], [1.618, 0.937, 12.529], [3.232, 8.415, 12.842], [6.471, 8.417, 12.841], [3.234, 6.17, 14.028], [6.474, 6.174, 14.028], [6.467, 3.105, 14.253], [3.23, 3.103, 14.245], [3.237, 10.377, 14.299], [6.475, 10.378, 14.302], [1.609, 8.242, 15.392], [4.848, 8.239, 15.39], [1.62, 1.515, 15.623], [4.854, 1.514, 15.624], [4.85, 4.716, 15.593], [1.61, 4.714, 15.593], [3.225, 9.694, 17.079], [3.227, 6.476, 17.004], [3.229, 3.261, 17.172], [6.462, 9.694, 17.085], [6.468, 6.466, 17.008], [6.464, 3.243, 17.19], [1.603, 8.125, 18.504], [1.612, 4.727, 18.838], [1.616, 1.114, 18.435], [4.846, 8.119, 18.496], [4.838, 4.727, 18.842], [4.85, 1.11, 18.455], [3.23, 9.793, 20.032], [3.225, 6.626, 19.997], [3.245, 2.554, 19.995], [6.441, 9.814, 20.047], [6.458, 6.644, 20.006], [6.463, 2.574, 20.049]]}, "structure_relaxed_in_r2scan": {"lattice_angstrom": [[6.478, 0.0, 0.0], [0.0, 10.451, 0.0], [-0.32, 4.094, 37.099]], "species": ["Ta", "Ta", "Ta", "Ta", "Ta", "Ta", "Ru", "Ru", "Ru", "Ru", "Ru", "Ru", "Ta", "Ta", "Zn", "Zn", "Ta", "Zn", "O", "O", "O", "O", "O", "O", "O", "O", "Zn", "O", "Zn", "Zn", "Zn", "Zn", "Zn", "O", "O", "Zn", "O", "O", "Zn", "O", "O", "O", "O", "Zn", "Zn", "Zn", "Zn", "O", "O", "Zn", "O", "Zn", "O", "Zn", "Zn", "Zn", "O", "Zn", "O", "Zn", "O", "Zn", "O", "Zn", "O", "Zn", "O", "Zn", "O", "Zn", "O", "Zn", "O", "Zn", "O", "Zn", "O", "Zn", "O", "Zn", "O", "Zn", "O", "Zn", "O", "Zn", "O", "Zn", "O", "Zn", "O", "Zn", "O", "Zn", "O", "Zn", "O", "Zn", "O", "Zn", "O", "Zn", "O", "Zn", "O", "Zn", "O", "Zn", "O", "Zn", "O", "Zn", "O", "Zn", "O", "Zn", "O", "Zn", "O", "Zn", "Zn", "O", "O", "Zn", "Zn", "O", "O", "Zn", "Zn", "Zn", "Zn", "O", "O", "O", "O", "O", "O", "O", "O", "Zn", "Zn", "Zn", "Zn", "Zn", "Zn", "Zn", "Zn", "O", "O", "O", "O", "O", "O", "O", "O", "Ta", "Ta", "Zn", "Zn", "Ta", "Ta", "Ru", "Ru", "Ru", "Ru", "Ru", "Ru", "Ta", "Ta", "Ta", "Ta", "Ta", "Ta", "Ru", "Ru", "Ru", "Ru", "Ru", "Ru", "Ta", "Ta", "Ta", "Ta", "Ta", "Ta", "Ru", "Ru", "Ru", "Ru", "Ru", "Ru"], "cartesian_positions_angstrom": [[1.964, 7.384, -15.516], [5.196, 4.215, -15.408], [1.96, 4.228, -15.399], [5.214, 7.416, -15.435], [5.197, 0.544, -15.569], [1.959, 0.534, -15.528], [3.516, 8.924, -14.246], [0.293, 2.606, -14.256], [3.541, 2.627, -14.241], [3.625, 5.872, -14.103], [0.434, 5.812, -14.065], [0.389, 8.858, -14.092], [0.06, 0.571, -12.929], [3.273, 0.626, -12.833], [5.125, 3.377, -12.432], [1.859, 3.361, -12.411], [2.005, 7.543, -12.297], [5.252, 7.99, -12.271], [3.283, 9.122, -12.182], [3.693, 6.421, -11.995], [0.816, 6.086, -11.877], [4.955, 0.686, -11.817], [1.626, 0.731, -11.79], [4.894, 3.437, -10.442], [1.658, 3.343, -10.407], [1.648, 8.312, -10.345], [4.63, 5.407, -10.376], [4.971, 8.393, -10.226], [1.418, 5.262, -10.17], [1.652, 10.28, -10.024], [4.906, 10.308, -10.0], [0.01, 2.673, -9.501], [3.287, 2.676, -9.502], [6.245, 5.828, -9.276], [3.061, 5.862, -9.271], [3.327, 7.804, -9.322], [3.27, 0.656, -9.296], [0.054, 0.663, -9.271], [0.053, 7.751, -9.277], [3.254, 3.217, -7.566], [0.005, 3.214, -7.562], [3.246, 8.496, -7.482], [0.03, 8.49, -7.454], [3.199, 5.191, -7.441], [6.405, 5.184, -7.435], [3.252, 10.483, -7.408], [0.022, 10.475, -7.395], [1.564, 5.842, -6.535], [4.802, 5.863, -6.513], [1.628, 2.634, -6.592], [4.873, 0.645, -6.511], [4.865, 2.625, -6.583], [1.639, 0.654, -6.505], [4.869, 7.84, -6.54], [1.642, 7.819, -6.529], [4.858, 0.004, -4.648], [4.859, 8.476, -4.676], [4.856, 5.222, -4.652], [4.86, 3.242, -4.7], [1.62, 0.003, -4.649], [1.622, 8.474, -4.672], [1.617, 5.222, -4.661], [1.621, 3.242, -4.702], [3.239, 7.846, -3.74], [3.239, 5.866, -3.74], [3.239, 2.62, -3.74], [3.239, 0.64, -3.74], [6.478, 7.846, -3.74], [6.478, 5.866, -3.74], [6.478, 2.62, -3.74], [6.478, 0.64, -3.74], [6.478, 0.008, -1.87], [6.478, 8.479, -1.87], [6.478, 5.233, -1.87], [6.478, 3.253, -1.87], [3.239, 0.008, -1.87], [3.239, 8.479, -1.87], [3.239, 5.233, -1.87], [3.239, 3.253, -1.87], [4.858, 7.846, -0.935], [4.858, 5.866, -0.935], [4.858, 2.62, -0.935], [4.858, 0.64, -0.935], [1.619, 7.846, -0.935], [1.619, 5.866, -0.935], [1.619, 2.62, -0.935], [1.619, 0.64, -0.935], [1.619, 0.008, 0.935], [1.619, 8.479, 0.935], [1.619, 5.233, 0.935], [1.619, 3.253, 0.935], [4.858, 0.008, 0.935], [4.858, 8.479, 0.935], [4.858, 5.233, 0.935], [4.858, 3.253, 0.935], [6.478, 7.846, 1.87], [6.478, 5.866, 1.87], [6.478, 2.62, 1.87], [6.478, 0.64, 1.87], [3.239, 7.846, 1.87], [3.239, 5.866, 1.87], [3.239, 2.62, 1.87], [3.239, 0.64, 1.87], [3.239, 0.008, 3.74], [3.239, 8.479, 3.74], [3.239, 5.233, 3.74], [3.239, 3.253, 3.74], [6.478, 0.008, 3.74], [6.478, 8.479, 3.74], [6.478, 5.233, 3.74], [6.478, 3.253, 3.74], [1.619, 7.833, 4.629], [1.619, 5.852, 4.704], [1.619, 2.605, 4.648], [1.619, 0.626, 4.704], [4.858, 7.833, 4.629], [4.858, 5.852, 4.704], [4.858, 2.605, 4.648], [4.858, 0.626, 4.704], [1.619, 5.201, 6.558], [4.857, 5.201, 6.558], [4.857, 8.469, 6.495], [1.618, 8.47, 6.495], [4.857, 10.453, 6.583], [1.618, 10.454, 6.583], [1.619, 3.23, 6.53], [4.858, 3.23, 6.529], [3.238, 7.832, 7.352], [6.477, 7.832, 7.353], [3.238, 2.549, 7.411], [-0.0, 2.549, 7.41], [3.238, 5.846, 7.551], [-0.001, 5.846, 7.551], [6.476, 0.583, 7.569], [3.238, 0.583, 7.569], [6.477, 8.426, 9.245], [3.237, 8.426, 9.245], [3.239, 3.231, 9.274], [0.0, 3.231, 9.273], [3.237, 5.155, 9.373], [-0.002, 5.155, 9.373], [6.475, 10.443, 9.5], [3.237, 10.443, 9.501], [1.618, 7.675, 9.963], [4.857, 7.675, 9.961], [1.62, 2.561, 10.137], [4.859, 2.562, 10.138], [4.856, 0.647, 10.417], [1.617, 0.646, 10.417], [4.856, 5.728, 10.487], [1.618, 5.727, 10.487], [1.62, 8.46, 11.76], [4.857, 8.462, 11.757], [4.863, 3.182, 12.018], [1.623, 3.181, 12.016], [1.615, 5.017, 12.424], [4.856, 5.018, 12.424], [4.852, 0.925, 12.535], [1.615, 0.923, 12.534], [3.24, 8.432, 12.836], [6.476, 8.436, 12.834], [3.233, 6.173, 14.042], [6.472, 6.176, 14.043], [6.463, 3.147, 14.29], [3.23, 3.144, 14.288], [3.232, 10.386, 14.305], [6.469, 10.386, 14.306], [1.616, 8.312, 15.454], [4.856, 8.308, 15.451], [1.609, 1.549, 15.63], [4.846, 1.546, 15.64], [4.851, 4.759, 15.671], [1.611, 4.76, 15.671], [3.238, 9.785, 17.077], [3.232, 6.558, 17.028], [3.218, 3.246, 17.184], [6.488, 9.772, 17.077], [6.474, 6.562, 17.03], [6.464, 3.246, 17.191], [1.627, 8.208, 18.55], [1.591, 4.775, 18.86], [1.633, 1.191, 18.489], [4.862, 8.205, 18.538], [4.826, 4.776, 18.841], [4.875, 1.181, 18.517], [3.26, 9.881, 20.018], [3.248, 6.708, 19.995], [3.265, 2.604, 20.023], [6.478, 9.887, 20.027], [6.479, 6.727, 19.987], [6.487, 2.616, 20.058]]}}], "notes_on_the_results": {"notes": ["in cell 2 one or more of the contact's atoms have at least four O neighbours, as in their oxide, which the mixed layer's thickness can miss; the barrier is that of this reacted interface", "at electron barriers under 0.37 eV the Fermi level is inside r²SCAN's own conduction band, whose electrons may hold the barrier up", "a negative interface energy may mean that the two crystals gain by reacting, or may come from where a free chemical potential was put in its range. The barrier is that of the arrangements found, and another search could give a different one", "the search could add or remove atoms at the chemical potentials given, as if from a reservoir, and the interface energy includes what that gained; had the two crystals been their only source, with pure elements left over, the same cells would give 0.57 J/m², or less if those elements reacted in turn", "the learned potential has this contact's own cell up to 4% from r²SCAN's, so its choice of cells, and the strain energy that the interface energy rests on, are less sure"]}, "run_times": ["structure search with the learned potential PET-MAD, 2 runs (191 atoms): 949 to 1,113 s each on 16 vCPUs (AMD EPYC).", "r²SCAN relaxation in our DFT code, 2 runs (191 atoms): 830 to 2,788 s each on 16 vCPUs (Intel Xeon).", "r²SCAN single point in our DFT code (191 atoms): 1,237 s on 16 vCPUs (AMD EPYC).", "r²SCAN single point in our DFT code (191 atoms): 592 s on 16 vCPUs (Intel Xeon)."]}